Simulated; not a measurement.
{"step": "Hf(NH)F2* + H* → Hf(NH)F* + HF*", "face": "HfN(100)", "about": "Part of a network of reactions for the thermal atomic layer deposition of HfN on itself. The slab was cut from the crystal at rev-vdW-DF2's lattice (a = 4.529 Å), and is 6.9 Å thick, with its lowest 50% of atoms held and Hf and N outermost. In rev-vdW-DF2 it had the lowest surface energy of 6 endings with the film's own formula, of 6 low-index faces that aren't polar, each in its smallest cell. In rev-vdW-DF2's tests of this slab with Cl, CO and an adatom, a finer k-mesh than the energies' moved an energy of adsorption by up to 0.02 eV (1.1%), a wider cell (where the site was the same) by 0.01 eV (0.6%), and more held layers by 0.07 eV (3.0%), where the percentages are of those energies' mean size. Its low work function can bring the program's warning of density in the vacuum, but 7.5 Å more vacuum moved the energies of NH₃, NH₂ and Br by at most 0.001 eV (0.1% of their binding). Vibrations are taken on a rigid slab, so by the reduced mass the stretch of a bond to one of its N, other than H's, can be a quarter or more too low.", "method": "Plane-wave PAW DFT in our DFT code. rev-vdW-DF2 made the structures and vibrations, from starts that learned potentials proposed, and r²SCAN+rVV10, optB88-vdW and RPBE are single points on those structures. optB88-vdW is close kin to rev-vdW-DF2, so their agreement shows little, and RPBE has no dispersion, so it binds large fragments too weakly. A star marks what is adsorbed. Each fragment is alone in its cell on a clean face, where a film that grows is crowded and rough. Energies are electronic, with no zero-point energy unless they say so. The slab is Hf40N40, with its lowest 40 atoms held, in a cell of 1.03 nm² by 25 Å, with a dipole correction. Its k-mesh is 2×2 shifted for structures and 3×3 for energies, which are extrapolated from a Gaussian smearing of 0.2 eV. Each energy had a search for lower electronic states. rev-vdW-DF2's also tested for a magnet, and the other methods have spin only where it found one. Wavenumbers are with the slab held still, so by the reduced mass the stretch of a bond to one of its atoms is too low, by up to about half where that atom is much the lighter. Reactants and products are each at their lowest found, and apart, from runs that aren't among those timed here. Atoms count as bonded within 1.22 times the sum of their covalent radii plus 0.1 Å, and hollows of different stacking aren't told apart.", "search": "The learned potential PET-MAD began 18 scans and 40 guesses with the bonds half made, and refined the lowest, which it also tried at 24 other places. Another learned potential climbed from 32 copies of the lowest tops. DFT tried 3 of the lowest paths, and a lower one may exist. Moves between sites and conformers are taken to be faster than the step. One calculator jumped between all these structures, which is the likely cause of any warning on its trajectory's energy.", "known_errors": ["Against 15 barriers of small molecules on Ru, Rh, Ir and NiAl, derived from measurements (three are those of functionals that match molecular beams, one of them RPBE), the mean absolute error was 0.41 eV (46% of the mean size) in rev-vdW-DF2, 0.50 (55%) in r²SCAN+rVV10, 0.35 (39%) in optB88-vdW and 0.16 (18%) in RPBE. On average rev-vdW-DF2 put the 7 from the gas 0.56 eV (77%) too low, the 5 splittings on the surface 0.29 eV (31%) too low and the 3 recombinations 0.28 eV (22%) too high. In rev-vdW-DF2, 29 differences between them of over 0.2 eV (0.87 on average) were 58% off, and 86% had the right sign. So rev-vdW-DF2 missed our pass mark (0.2 eV and 25%, with differences under 50% off and 85% right in sign). RPBE met it. Trends between faces are barely tested. No measured case had a halogen, a precursor or a large ligand, or was on Mo or a silicide.", "In all 26 whole reactions that were checked against tabulated enthalpies (of metal halides, carbonyls and RuO₄), all four methods put the way from the gaseous precursor to the film too far uphill, by a mean 1.6 to 1.9 eV a molecule (47% to 57% of the mean size). Their spread doesn't show this error, and how it's shared among the steps is unknown.", "A random 162 steps were searched again on PET-MAD alone, about three times as hard and from another seed. In rev-vdW-DF2 its top was over 0.1 eV lower (about 14% of a typical barrier) in 24, and that much higher in 11. Only 10 of the lower ones were converged saddles that lead to the products, and those were at most 0.5 eV lower.", "As a test of the program alone, VASP made r²SCAN+rVV10 single points on the same structures for 1099 steps of smaller fragments without spin. Its barriers differed from our DFT code's by a mean 0.004 eV (0.6% of their mean size), and by at most 0.03."], "outcome": "The top is a saddle that was converged on DFT's forces, with a negative curvature along its mode. DFT relaxations from its two sides gave the structures before and after it. Those could stop at 0.05 eV/Å, so either may be a shelf and no true minimum.", "top_above_the_reactants_eV": {"rev-vdW-DF2": 2.69, "r²SCAN+rVV10": 3.03, "optB88-vdW": 2.85, "RPBE": 2.67, "range": "0.36 eV, 13% of their mean size (0.34 eV without RPBE)"}, "rates": {"about": "By transition-state theory, at kT/h over the highest in free energy of the top and the two sides, with no tunnelling, diffusion or count of equivalent paths. Where two fragments meet, a constant is per site, and is to be multiplied by both coverages. The adsorbate's atoms vibrate harmonically on a rigid slab, with imaginary modes and those under 50 cm⁻¹ raised to that, which understates the entropy of what is loosely bound.", "°C": [200, 300, 400], "forward": {"rev-vdW-DF2_zero_point_change_to_the_top_eV": 0.05, "rev-vdW-DF2_prefactor_over_the_top_at_300_°C_per_s": "1.4e+13", "log10_rate_constant_per_s": {"rev-vdW-DF2": [-16.1, -11.0, -7.4], "r²SCAN+rVV10": [-19.6, -13.9, -9.9], "optB88-vdW": [-17.7, -12.3, -8.5], "RPBE": [-15.9, -10.8, -7.2], "range": [3.7, 3.1, 2.7], "range_without_RPBE": [3.5, 2.9, 2.5]}}}, "in_rev-vdW-DF2": {"apart": {"Hf(NH)F2*": "Hf to 4 Hf and 1 N; F to 1 Hf; N to 1 Hf", "H*": "H to 1 Hf", "Hf(NH)F*": "Hf to 4 Hf and 1 N; F to 1 Hf; N to 1 Hf"}, "along_the_path": {"before": {"eV_against_the_top_on_the_structures_mesh": -3.4, "parting_Hf1–F2_Å": 2.21, "forming_F2–H6_Å": 2.73, "bonded": "Hf to 4 Hf and 1 N; F to 1 Hf; N to 1 Hf; H to 1 Hf"}, "top": {"eV_against_the_top_on_the_structures_mesh": 0.0, "parting_Hf1–F2_Å": 3.37, "forming_F2–H6_Å": 1.0, "bonded": "Hf to 4 Hf and 1 N; F to 1 Hf; N to 1 Hf"}, "after": {"eV_against_the_top_on_the_structures_mesh": -0.23, "parting_Hf1–F2_Å": 4.5, "forming_F2–H6_Å": 0.97, "bonded": "Hf to 4 Hf and 1 N; F to 1 Hf; N to 1 Hf"}}, "at_the_top": {"bonds_to_the_slab_Å": {"Hf1–N(s)": [2.23], "Hf1–Hf(s)": [3.11, 3.17, 3.29, 3.3], "F2–Hf(s)": [2.72], "N4–Hf(s)": [2.09]}, "own_bonds_Å": {"Hf1–F3": 1.93, "Hf1–N4": 1.99, "N4–H5": 1.02, "F2–H6": 1.0}, "bader_charge_e": -0.66, "bader_charges_e": {"Hf1": 1.41, "F2": -0.77, "F3": -0.74, "N4": -1.46, "H5": 0.36, "H6": 0.53}, "work_function_eV": {"clean": 2.87, "with_it": 4.11}, "d_band_centre_of_the_bonded_atoms_when_clean_eV": 1.44, "largest_move_of_a_slab_atom_Å": 0.24, "wavenumbers_cm-1": "71i 45 69 94 99 112 137 150 168 435 489 576 597 613 622 628 2580 3432", "structure_Å": "Hf1 0.00 0.00 2.22; F2 3.36 -0.26 2.29; F3 0.59 -0.72 3.92; N4 -1.70 1.03 2.17; H5 -2.30 1.29 2.96; H6 2.65 0.45 2.22; Hf(s) 2.18 -0.94 -0.06; Hf(s) -0.92 -2.01 -0.05; Hf(s) 1.17 2.12 -0.02; Hf(s) -1.98 1.12 0.10; N(s) 0.06 0.09 -0.01"}}, "notes": ["HF* has no energy, as it relaxed to F* + H*."], "doubts": ["Some of these results are doubtful; see the notes after them."], "notes_on_the_results": {"doubts": ["No minimum was found for HF on this face, so the barrier leaves out the products. With HF as a gas they lie 2.87 eV above the reactants in rev-vdW-DF2, and 0.17 eV above this top, so freeing it takes at least that much more.", "The minimum just before the top, with the reactants side by side, lies 0.64 eV below them apart, so the barrier from there is that much higher."]}, "run_times": ["a search for a fragment's poses with the learned potential PET-MAD (85 atoms): 394 s on 16 vCPUs (AMD EPYC).", "a search for a step's saddles with the learned potential PET-MAD (86 atoms): 1,920 s on 16 vCPUs (AMD EPYC).", "rev-vdW-DF2 search for a saddle and its ends in our DFT code, with the learned potential PET-MAD choosing the steps, 2 runs (86 atoms): 919 to 1,911 s each on 16 vCPUs (AMD EPYC, Intel Xeon).", "rev-vdW-DF2 relaxation of a slab in our DFT code (80 atoms): 41 s on 16 vCPUs (AMD EPYC).", "rev-vdW-DF2 single point on a slab in our DFT code, with a search for lower electronic states, 3 runs (80 to 86 atoms): 50 to 853 s each on 16 vCPUs (AMD EPYC, Intel Xeon).", "r²SCAN+rVV10 single point on a slab in our DFT code, with a search for lower electronic states, 2 runs (80 to 86 atoms): 185 to 304 s each on 16 vCPUs (AMD EPYC, Intel Xeon).", "optB88-vdW single point on a slab in our DFT code, with a search for lower electronic states, 2 runs (80 to 86 atoms): 68 to 112 s each on 16 vCPUs (AMD EPYC).", "RPBE single point on a slab in our DFT code, with a search for lower electronic states, 2 runs (80 to 86 atoms): 60 to 168 s each on 16 vCPUs (AMD EPYC, Intel Xeon).", "searches for saddles and their ends with a learned potential, and not DFT (86 atoms): 15 s on one shared H100.", "rev-vdW-DF2 force constants of an adsorbate by finite differences in our DFT code (86 atoms): 1,173 s on 16 vCPUs (Intel Xeon)."]}